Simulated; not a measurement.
{"series": "A film of a polar (Pca2₁) fluorite-type crystal (111), 6 cation planes thick, at the polar bulk's lattice, between N-ended WN(0001) electrodes", "what_changes": "the film", "about": "These values are gathered from the members' own records, and the series may have further members that aren't given here. A pair of members is compared in the methods that have both. The methods disagree on it if two put it in opposite orders, each by more than any stated margin, and it's otherwise too close to tell if one is within that margin. Signs are counted likewise. A percentage is null where the mean size is within the margin. Agreement between methods doesn't show that they're right.", "quantities": [{"quantity": "the electron barrier at the top electrode, with the polarisation pointing towards it, with HSE06's band edges, in eV", "methods_and_checks": ["Each is a shorted, periodic stack at 0 K, relaxed in r²SCAN+rVV10 in VASP from one domain, with interfaces that the learned potential PET-MAD proposed. The other methods are single points on that structure. The electrodes are strained onto the film, by amounts and in cells that can differ between members. An alloy is one ordered arrangement. A stack with an electrode of pure Fe, Co or Ni has collinear spin, and any other has no spin, even if it's magnetic. A barrier is the distance from the Fermi level to the film's band edge, extrapolated to its outermost cations along the straight line of the electrostatic potential at its middle's atoms, whose slope is the field. In a polar (001) fluorite that line is fitted with a tail from each face, which falls to 31% a plane, so its field is the one that the middle would have without the faces' distortions. The values with HSE06's edges are r²SCAN+rVV10's, moved by HSE06's shift of the edge in the film's bulk, so for one bulk their changes are r²SCAN+rVV10's own. These ideal interfaces miss our marks against measured ones, which are rough, oxidised and full of defects. Our 52 barriers with HSE06's edges are a mean of 0.6 eV (28%) off, counting three that we couldn't calculate as wholly wrong, and their changes between electrodes 0.47 eV (94%), with 71% of signs right. In GaN the Fermi level always came out too near the valence band, by up to 1.2 eV. In our own tests, HSE06 in the whole stack differed from its edges alone by a mean of 0.15 eV, and by up to 0.7 (25%). An electrode twice as thick moved two stacks' barriers by up to 0.07 eV (3%), and Quantum ESPRESSO matched VASP's PBEsol barriers to a mean of 0.01 eV (under 1%). Faces of nearly the same energy can have very different barriers, and the search can miss a lower one. Between HfO₂, Hf₀.₅Zr₀.₅O₂ and ZrO₂ on one electrode, beyond the usual shift between those films, 30% of the barriers differed by over 0.25 eV (14% of their mean), and the worst by 2.5 eV, which can reverse the change on switching. So such a difference may come from the face that was found, and not from the film or electrode."], "members": [{"member": "HfO₂", "note": "Its cell has 45 Å², with an electrode strained by up to 5%. It has doubts on a distorted electrode.", "HSE06's edges on r²SCAN+rVV10's line-up": 3.36}, {"member": "Hf₀.₅Zr₀.₅O₂", "note": "Its cell has 45 Å², with an electrode strained by up to 5%. It has doubts on a distorted electrode and the k-mesh.", "HSE06's edges on r²SCAN+rVV10's line-up": 2.83}, {"member": "ZrO₂", "note": "Its cell has 46 Å², with an electrode strained by up to 4%. The film is reconstructed at the face that the polarisation points towards, which can move a barrier by several tenths of an eV. It has doubts on a distorted electrode.", "HSE06's edges on r²SCAN+rVV10's line-up": 3.15}]}, {"quantity": "the electron barrier at the top electrode, with the polarisation pointing towards it, in eV", "methods_and_checks": ["Each is a shorted, periodic stack at 0 K, relaxed in r²SCAN+rVV10 in VASP from one domain, with interfaces that the learned potential PET-MAD proposed. The other methods are single points on that structure. The electrodes are strained onto the film, by amounts and in cells that can differ between members. An alloy is one ordered arrangement. A stack with an electrode of pure Fe, Co or Ni has collinear spin, and any other has no spin, even if it's magnetic. A barrier is the distance from the Fermi level to the film's band edge, extrapolated to its outermost cations along the straight line of the electrostatic potential at its middle's atoms, whose slope is the field. In a polar (001) fluorite that line is fitted with a tail from each face, which falls to 31% a plane, so its field is the one that the middle would have without the faces' distortions. These ideal interfaces miss our marks against measured ones, which are rough, oxidised and full of defects. Our 52 barriers with HSE06's edges are a mean of 0.6 eV (28%) off, counting three that we couldn't calculate as wholly wrong, and their changes between electrodes 0.47 eV (94%), with 71% of signs right. In GaN the Fermi level always came out too near the valence band, by up to 1.2 eV. In our own tests, HSE06 in the whole stack differed from its edges alone by a mean of 0.15 eV, and by up to 0.7 (25%). An electrode twice as thick moved two stacks' barriers by up to 0.07 eV (3%), and Quantum ESPRESSO matched VASP's PBEsol barriers to a mean of 0.01 eV (under 1%). Faces of nearly the same energy can have very different barriers, and the search can miss a lower one. Between HfO₂, Hf₀.₅Zr₀.₅O₂ and ZrO₂ on one electrode, beyond the usual shift between those films, 30% of the barriers differed by over 0.25 eV (14% of their mean), and the worst by 2.5 eV, which can reverse the change on switching. So such a difference may come from the face that was found, and not from the film or electrode."], "members": [{"member": "HfO₂", "note": "Its cell has 45 Å², with an electrode strained by up to 5%. It has doubts on a distorted electrode.", "r²SCAN+rVV10": 2.94, "PBEsol": 2.56, "LDA": 2.5, "RPBE": 2.71, "TASK": 3.57}, {"member": "Hf₀.₅Zr₀.₅O₂", "note": "Its cell has 45 Å², with an electrode strained by up to 5%. It has doubts on a distorted electrode and the k-mesh.", "r²SCAN+rVV10": 2.41, "PBEsol": 2.05, "LDA": 2.03, "RPBE": 2.12, "TASK": 2.9}, {"member": "ZrO₂", "note": "Its cell has 46 Å², with an electrode strained by up to 4%. The film is reconstructed at the face that the polarisation points towards, which can move a barrier by several tenths of an eV. It has doubts on a distorted electrode.", "r²SCAN+rVV10": 2.74, "PBEsol": 2.34, "LDA": 2.32, "RPBE": 2.39, "TASK": 3.22}], "agreement": {"margin": 0.05, "all methods": {"on_each_member's_sign": {"agree": 3, "disagree": 0}, "on_each_pair's_order": {"agree": 3, "disagree": 0}}, "PBEsol against r²SCAN+rVV10": {"on_each_member's_sign": {"agree": 3, "disagree": 0}, "on_each_pair's_order": {"agree": 3, "disagree": 0}, "mean_difference": -0.38, "mean_absolute_difference_as_percent_of_the_mean_size": 14.1, "mean_absolute_difference_in_changes_between_members_as_percent_of_their_mean_size": 7.5}, "LDA against r²SCAN+rVV10": {"on_each_member's_sign": {"agree": 3, "disagree": 0}, "on_each_pair's_order": {"agree": 3, "disagree": 0}, "mean_difference": -0.413, "mean_absolute_difference_as_percent_of_the_mean_size": 15.3, "mean_absolute_difference_in_changes_between_members_as_percent_of_their_mean_size": 11.3}, "RPBE against r²SCAN+rVV10": {"on_each_member's_sign": {"agree": 3, "disagree": 0}, "on_each_pair's_order": {"agree": 3, "disagree": 0}, "mean_difference": -0.29, "mean_absolute_difference_as_percent_of_the_mean_size": 10.8, "mean_absolute_difference_in_changes_between_members_as_percent_of_their_mean_size": 22.6}, "TASK against r²SCAN+rVV10": {"on_each_member's_sign": {"agree": 3, "disagree": 0}, "on_each_pair's_order": {"agree": 3, "disagree": 0}, "mean_difference": 0.533, "mean_absolute_difference_as_percent_of_the_mean_size": 19.8, "mean_absolute_difference_in_changes_between_members_as_percent_of_their_mean_size": 28.3}}}, {"quantity": "the electron barrier at the top electrode, with the polarisation pointing away from it, with HSE06's band edges, in eV", "methods_and_checks": ["Each is a shorted, periodic stack at 0 K, relaxed in r²SCAN+rVV10 in VASP from one domain, with interfaces that the learned potential PET-MAD proposed. The other methods are single points on that structure. The electrodes are strained onto the film, by amounts and in cells that can differ between members. An alloy is one ordered arrangement. A stack with an electrode of pure Fe, Co or Ni has collinear spin, and any other has no spin, even if it's magnetic. A barrier is the distance from the Fermi level to the film's band edge, extrapolated to its outermost cations along the straight line of the electrostatic potential at its middle's atoms, whose slope is the field. In a polar (001) fluorite that line is fitted with a tail from each face, which falls to 31% a plane, so its field is the one that the middle would have without the faces' distortions. The values with HSE06's edges are r²SCAN+rVV10's, moved by HSE06's shift of the edge in the film's bulk, so for one bulk their changes are r²SCAN+rVV10's own. These ideal interfaces miss our marks against measured ones, which are rough, oxidised and full of defects. Our 52 barriers with HSE06's edges are a mean of 0.6 eV (28%) off, counting three that we couldn't calculate as wholly wrong, and their changes between electrodes 0.47 eV (94%), with 71% of signs right. In GaN the Fermi level always came out too near the valence band, by up to 1.2 eV. In our own tests, HSE06 in the whole stack differed from its edges alone by a mean of 0.15 eV, and by up to 0.7 (25%). An electrode twice as thick moved two stacks' barriers by up to 0.07 eV (3%), and Quantum ESPRESSO matched VASP's PBEsol barriers to a mean of 0.01 eV (under 1%). Faces of nearly the same energy can have very different barriers, and the search can miss a lower one. Between HfO₂, Hf₀.₅Zr₀.₅O₂ and ZrO₂ on one electrode, beyond the usual shift between those films, 30% of the barriers differed by over 0.25 eV (14% of their mean), and the worst by 2.5 eV, which can reverse the change on switching. So such a difference may come from the face that was found, and not from the film or electrode."], "members": [{"member": "HfO₂", "note": "Its cell has 45 Å², with an electrode strained by up to 5%. It has doubts on a distorted electrode.", "HSE06's edges on r²SCAN+rVV10's line-up": 2.5}, {"member": "Hf₀.₅Zr₀.₅O₂", "note": "Its cell has 45 Å², with an electrode strained by up to 5%. It has doubts on a distorted electrode and the k-mesh.", "HSE06's edges on r²SCAN+rVV10's line-up": 2.25}, {"member": "ZrO₂", "note": "Its cell has 46 Å², with an electrode strained by up to 4%. The film is reconstructed at the face that the polarisation points towards, which can move a barrier by several tenths of an eV. It has doubts on a distorted electrode.", "HSE06's edges on r²SCAN+rVV10's line-up": 4.06}]}, {"quantity": "the electron barrier at the top electrode, with the polarisation pointing away from it, in eV", "methods_and_checks": ["Each is a shorted, periodic stack at 0 K, relaxed in r²SCAN+rVV10 in VASP from one domain, with interfaces that the learned potential PET-MAD proposed. The other methods are single points on that structure. The electrodes are strained onto the film, by amounts and in cells that can differ between members. An alloy is one ordered arrangement. A stack with an electrode of pure Fe, Co or Ni has collinear spin, and any other has no spin, even if it's magnetic. A barrier is the distance from the Fermi level to the film's band edge, extrapolated to its outermost cations along the straight line of the electrostatic potential at its middle's atoms, whose slope is the field. In a polar (001) fluorite that line is fitted with a tail from each face, which falls to 31% a plane, so its field is the one that the middle would have without the faces' distortions. These ideal interfaces miss our marks against measured ones, which are rough, oxidised and full of defects. Our 52 barriers with HSE06's edges are a mean of 0.6 eV (28%) off, counting three that we couldn't calculate as wholly wrong, and their changes between electrodes 0.47 eV (94%), with 71% of signs right. In GaN the Fermi level always came out too near the valence band, by up to 1.2 eV. In our own tests, HSE06 in the whole stack differed from its edges alone by a mean of 0.15 eV, and by up to 0.7 (25%). An electrode twice as thick moved two stacks' barriers by up to 0.07 eV (3%), and Quantum ESPRESSO matched VASP's PBEsol barriers to a mean of 0.01 eV (under 1%). Faces of nearly the same energy can have very different barriers, and the search can miss a lower one. Between HfO₂, Hf₀.₅Zr₀.₅O₂ and ZrO₂ on one electrode, beyond the usual shift between those films, 30% of the barriers differed by over 0.25 eV (14% of their mean), and the worst by 2.5 eV, which can reverse the change on switching. So such a difference may come from the face that was found, and not from the film or electrode."], "members": [{"member": "HfO₂", "note": "Its cell has 45 Å², with an electrode strained by up to 5%. It has doubts on a distorted electrode.", "r²SCAN+rVV10": 2.08, "PBEsol": 1.75, "LDA": 1.68, "RPBE": 1.89, "TASK": 2.69}, {"member": "Hf₀.₅Zr₀.₅O₂", "note": "Its cell has 45 Å², with an electrode strained by up to 5%. It has doubts on a distorted electrode and the k-mesh.", "r²SCAN+rVV10": 1.82, "PBEsol": 1.5, "LDA": 1.47, "RPBE": 1.55, "TASK": 2.27}, {"member": "ZrO₂", "note": "Its cell has 46 Å², with an electrode strained by up to 4%. The film is reconstructed at the face that the polarisation points towards, which can move a barrier by several tenths of an eV. It has doubts on a distorted electrode.", "r²SCAN+rVV10": 3.65, "PBEsol": 3.15, "LDA": 3.11, "RPBE": 3.23, "TASK": 4.27}], "agreement": {"margin": 0.05, "all methods": {"on_each_member's_sign": {"agree": 3, "disagree": 0}, "on_each_pair's_order": {"agree": 3, "disagree": 0}}, "PBEsol against r²SCAN+rVV10": {"on_each_member's_sign": {"agree": 3, "disagree": 0}, "on_each_pair's_order": {"agree": 3, "disagree": 0}, "mean_difference": -0.383, "mean_absolute_difference_as_percent_of_the_mean_size": 15.2, "mean_absolute_difference_in_changes_between_members_as_percent_of_their_mean_size": 9.8}, "LDA against r²SCAN+rVV10": {"on_each_member's_sign": {"agree": 3, "disagree": 0}, "on_each_pair's_order": {"agree": 3, "disagree": 0}, "mean_difference": -0.43, "mean_absolute_difference_as_percent_of_the_mean_size": 17.1, "mean_absolute_difference_in_changes_between_members_as_percent_of_their_mean_size": 10.4}, "RPBE against r²SCAN+rVV10": {"on_each_member's_sign": {"agree": 3, "disagree": 0}, "on_each_pair's_order": {"agree": 3, "disagree": 0}, "mean_difference": -0.293, "mean_absolute_difference_as_percent_of_the_mean_size": 11.7, "mean_absolute_difference_in_changes_between_members_as_percent_of_their_mean_size": 12.6}, "TASK against r²SCAN+rVV10": {"on_each_member's_sign": {"agree": 3, "disagree": 0}, "on_each_pair's_order": {"agree": 3, "disagree": 0}, "mean_absolute_difference_as_percent_of_the_mean_size": 22.3, "mean_absolute_difference_in_changes_between_members_as_percent_of_their_mean_size": 9.3}}}, {"quantity": "the upward polarisation in the film's middle, as a share of the bulk's at the same strain, after relaxing from the upward state", "methods_and_checks": ["Each is a shorted, periodic stack at 0 K, relaxed in r²SCAN+rVV10 in VASP from one domain, with interfaces that the learned potential PET-MAD proposed. The other methods are single points on that structure. The electrodes are strained onto the film, by amounts and in cells that can differ between members. An alloy is one ordered arrangement. A stack with an electrode of pure Fe, Co or Ni has collinear spin, and any other has no spin, even if it's magnetic. The barriers' changes on switching also miss our mark. Eight are a mean of 0.7 eV (130%) from measured ones, which is worse than guessing no change. SrRuO₃'s screening length on BaTiO₃ is 2.1 and 3.4 times two measured ones. An electrode twice as thick moved two stacks' changes by 0.05 eV (14 and 10%). Faces of nearly the same energy can have very different barriers, and the search can miss a lower one. Between HfO₂, Hf₀.₅Zr₀.₅O₂ and ZrO₂ on one electrode, beyond the usual shift between those films, 30% of the barriers differed by over 0.25 eV (14% of their mean), and the worst by 2.5 eV, which can reverse the change on switching. So such a difference may come from the face that was found, and not from the film or electrode."], "members": [{"member": "HfO₂", "note": "Its cell has 45 Å², with an electrode strained by up to 5%. It has doubts on a distorted electrode.", "r²SCAN+rVV10": 1.22}, {"member": "Hf₀.₅Zr₀.₅O₂", "note": "Its cell has 45 Å², with an electrode strained by up to 5%. It has doubts on a distorted electrode and the k-mesh.", "r²SCAN+rVV10": 1.17}, {"member": "ZrO₂", "note": "Its cell has 46 Å², with an electrode strained by up to 4%. The film is reconstructed at the face that the polarisation points towards, which can move a barrier by several tenths of an eV. It has doubts on a distorted electrode.", "r²SCAN+rVV10": 0.53}]}, {"quantity": "the top electrode's electron barrier with the polarisation pointing away from it, less that with it pointing towards it, in eV", "methods_and_checks": ["Each is a shorted, periodic stack at 0 K, relaxed in r²SCAN+rVV10 in VASP from one domain, with interfaces that the learned potential PET-MAD proposed. The other methods are single points on that structure. The electrodes are strained onto the film, by amounts and in cells that can differ between members. An alloy is one ordered arrangement. A stack with an electrode of pure Fe, Co or Ni has collinear spin, and any other has no spin, even if it's magnetic. A barrier is the distance from the Fermi level to the film's band edge, extrapolated to its outermost cations along the straight line of the electrostatic potential at its middle's atoms, whose slope is the field. In a polar (001) fluorite that line is fitted with a tail from each face, which falls to 31% a plane, so its field is the one that the middle would have without the faces' distortions. A cubic electrode on a perovskite starts from one registry in both polarities, and otherwise each polarity has its own lowest interfaces. A change in their bonding can outweigh the imperfect screening, and reverse the sign. The barriers' changes on switching also miss our mark. Eight are a mean of 0.7 eV (130%) from measured ones, which is worse than guessing no change. SrRuO₃'s screening length on BaTiO₃ is 2.1 and 3.4 times two measured ones. An electrode twice as thick moved two stacks' changes by 0.05 eV (14 and 10%). Faces of nearly the same energy can have very different barriers, and the search can miss a lower one. Between HfO₂, Hf₀.₅Zr₀.₅O₂ and ZrO₂ on one electrode, beyond the usual shift between those films, 30% of the barriers differed by over 0.25 eV (14% of their mean), and the worst by 2.5 eV, which can reverse the change on switching. So such a difference may come from the face that was found, and not from the film or electrode."], "members": [{"member": "HfO₂", "note": "Its cell has 45 Å², with an electrode strained by up to 5%. It has doubts on a distorted electrode."}, {"member": "Hf₀.₅Zr₀.₅O₂", "note": "Its cell has 45 Å², with an electrode strained by up to 5%. It has doubts on a distorted electrode and the k-mesh."}, {"member": "ZrO₂", "note": "Its cell has 46 Å², with an electrode strained by up to 4%. The film is reconstructed at the face that the polarisation points towards, which can move a barrier by several tenths of an eV. It has doubts on a distorted electrode.", "r²SCAN+rVV10": 0.92, "LDA": 0.79, "RPBE": 0.84, "TASK": 1.05}]}, {"quantity": "the top electrode's effective screening length, in Å", "methods_and_checks": ["Each is a shorted, periodic stack at 0 K, relaxed in r²SCAN+rVV10 in VASP from one domain, with interfaces that the learned potential PET-MAD proposed. The other methods are single points on that structure. The electrodes are strained onto the film, by amounts and in cells that can differ between members. An alloy is one ordered arrangement. A stack with an electrode of pure Fe, Co or Ni has collinear spin, and any other has no spin, even if it's magnetic. A barrier is the distance from the Fermi level to the film's band edge, extrapolated to its outermost cations along the straight line of the electrostatic potential at its middle's atoms, whose slope is the field. In a polar (001) fluorite that line is fitted with a tail from each face, which falls to 31% a plane, so its field is the one that the middle would have without the faces' distortions. The effective screening length is ε₀ times the barrier's change on switching, over the displacement field's. A cubic electrode on a perovskite starts from one registry in both polarities, and otherwise each polarity has its own lowest interfaces. A change in their bonding can outweigh the imperfect screening, and reverse the sign. The barriers' changes on switching also miss our mark. Eight are a mean of 0.7 eV (130%) from measured ones, which is worse than guessing no change. SrRuO₃'s screening length on BaTiO₃ is 2.1 and 3.4 times two measured ones. An electrode twice as thick moved two stacks' changes by 0.05 eV (14 and 10%). Faces of nearly the same energy can have very different barriers, and the search can miss a lower one. Between HfO₂, Hf₀.₅Zr₀.₅O₂ and ZrO₂ on one electrode, beyond the usual shift between those films, 30% of the barriers differed by over 0.25 eV (14% of their mean), and the worst by 2.5 eV, which can reverse the change on switching. So such a difference may come from the face that was found, and not from the film or electrode."], "members": [{"member": "HfO₂", "note": "Its cell has 45 Å², with an electrode strained by up to 5%. It has doubts on a distorted electrode."}, {"member": "Hf₀.₅Zr₀.₅O₂", "note": "Its cell has 45 Å², with an electrode strained by up to 5%. It has doubts on a distorted electrode and the k-mesh."}, {"member": "ZrO₂", "note": "Its cell has 46 Å², with an electrode strained by up to 4%. The film is reconstructed at the face that the polarisation points towards, which can move a barrier by several tenths of an eV. It has doubts on a distorted electrode.", "r²SCAN+rVV10": 0.293}]}, {"quantity": "the field along the polarisation, in MV/cm", "methods_and_checks": ["Each is a shorted, periodic stack at 0 K, relaxed in r²SCAN+rVV10 in VASP from one domain, with interfaces that the learned potential PET-MAD proposed. The other methods are single points on that structure. The electrodes are strained onto the film, by amounts and in cells that can differ between members. An alloy is one ordered arrangement. A stack with an electrode of pure Fe, Co or Ni has collinear spin, and any other has no spin, even if it's magnetic. A barrier is the distance from the Fermi level to the film's band edge, extrapolated to its outermost cations along the straight line of the electrostatic potential at its middle's atoms, whose slope is the field. In a polar (001) fluorite that line is fitted with a tail from each face, which falls to 31% a plane, so its field is the one that the middle would have without the faces' distortions. A cubic electrode on a perovskite starts from one registry in both polarities, and otherwise each polarity has its own lowest interfaces. A change in their bonding can outweigh the imperfect screening, and reverse the sign. The barriers' changes on switching also miss our mark. Eight are a mean of 0.7 eV (130%) from measured ones, which is worse than guessing no change. SrRuO₃'s screening length on BaTiO₃ is 2.1 and 3.4 times two measured ones. An electrode twice as thick moved two stacks' changes by 0.05 eV (14 and 10%). Faces of nearly the same energy can have very different barriers, and the search can miss a lower one. Between HfO₂, Hf₀.₅Zr₀.₅O₂ and ZrO₂ on one electrode, beyond the usual shift between those films, 30% of the barriers differed by over 0.25 eV (14% of their mean), and the worst by 2.5 eV, which can reverse the change on switching. So such a difference may come from the face that was found, and not from the film or electrode."], "members": [{"member": "HfO₂", "note": "Its cell has 45 Å², with an electrode strained by up to 5%. It has doubts on a distorted electrode."}, {"member": "Hf₀.₅Zr₀.₅O₂", "note": "Its cell has 45 Å², with an electrode strained by up to 5%. It has doubts on a distorted electrode and the k-mesh."}, {"member": "ZrO₂", "note": "Its cell has 46 Å², with an electrode strained by up to 4%. The film is reconstructed at the face that the polarisation points towards, which can move a barrier by several tenths of an eV. It has doubts on a distorted electrode.", "r²SCAN+rVV10": -6.18, "PBEsol": -5.46, "LDA": -5.32, "RPBE": -5.68, "TASK": -7.06}]}]}